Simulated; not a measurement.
{"formula": "WMo2O8", "space_group": "P-1", "property": "lattice thermal conductivity", "of": {"temperature_K": 300}, "method": {"name": "harmonic phonons by finite displacements in r²SCAN+U+rVV10", "program": "Our DFT code for the forces and phonopy 4.13 for the interpolation, with our own scripts for the force constants and sums", "known_error": "In our tests of r²SCAN, 11 of 136 crystals with a measured structure had an imaginary mode, and in 7 crystals whose lowest mode was at 20i to 73i cm⁻¹, VASP's lay within 9 cm⁻¹ of it."}, "notes": ["Wavevectors q are in the reciprocal axes of the conventional cell.", "The values leave out spin–orbit coupling.", "The remaining notes are on the crystal's structure and ground state.", "The crystal's structure is within 0.1 Å of space group C2/m.", "The magnetic orders were compared without spin–orbit coupling, which is strong on W, and can change which is lowest.", "r²SCAN+U+rVV10 can choose the wrong magnetic order, or give one to a crystal that really has none.", "With a U, an order of the d orbitals can distort a crystal far more than it really does."], "caution": "Some of these results are doubtful; see the notes after them.", "structure": {"cell": {"a": 5.338, "b": 5.499, "c": 5.531, "alpha": 65.94, "beta": 86.72, "gamma": 86.74}, "sites": [["W", "1a", 0, 0, 0], ["Mo", "2i", 0.3134, 0.6455, 0.6482], ["O", "2i", 0.1689, 0.8617, 0.3494], ["O", "2i", 0.1725, 0.3371, 0.8728], ["O", "2i", 0.2727, 0.838, 0.847], ["O", "2i", 0.3632, 0.385, 0.3968]], "relaxed_in": "r²SCAN+U+rVV10 (U = 3 eV on W and 2.7 eV on Mo)", "starting_structure": "a calculated one from the Open Quantum Materials Database"}, "values": {"conductivity_W_per_m_K": null}, "ground_state": {"method": "r²SCAN+U+rVV10", "program": "our DFT code", "energy_above_hull_meV_per_atom": 147, "magnetic_order": "ferromagnetic", "kind_of_order_is_decided_in_this_method": false}, "notes_on_the_results": {"notes": ["No conductivity was calculated, since the Boltzmann equation needs every phonon to be real.", "With so small a gap the electrons are smeared by 0.15 eV, as a metal's are, which can put some of them across it.", "There are imaginary modes at 6 of the 8 wavevectors that were calculated. The lowest calculated mode is 600i cm⁻¹ at q = (1/2, 1/2, 0). It has 93% of its kinetic energy on O. O moves furthest. So the crystal, as calculated, would distort at 0 K. But the noise in the force constants is put at 1.06 eV/Å², far above the usual. With a Hubbard U that can mean that the slightest shifts rearrange the electrons, so that the forces aren't proportional to them. The size of that frequency then means little.", "With a Hubbard U, so large an imaginary mode, beside unusually noisy force constants, may mean that the electrons' calculated state is itself unstable, or nearly so, to an order of charges or orbitals that its cell or symmetry leaves out. It then doesn't show that the real crystal distorts. So none of its frequencies counts as a value.", "Its d or f orbitals are ordered, and how its modes split depends on which of their states the search found.", "The remaining notes are on the crystal's structure and ground state.", "The crystal's relaxation began in space group P-3m1 with 11 atoms in the primitive cell, and didn't keep that symmetry.", "The crystal's strongest bonds, judged by their lengths, formed layers before its relaxation, and now form a three-dimensional network.", "The magnetic order is undecided, since the states that were compared may fill their orbitals differently.", "The gap in r²SCAN+U+rVV10 may be too narrow, but a U on Mo or W can also open a gap in a crystal that is really a metal."]}, "run_times": {"this_property": ["Our DFT code, r²SCAN+U+rVV10 single point, 163 runs (spin-polarised): from 32 s (11 atoms, 8×8×8 k-mesh) to 5.1 min (22 atoms, 256 k-points) on 16 vCPUs (AMD EPYC), summing to 6.1 h.", "phonopy, phonon spectrum and thermal properties from given force constants (11 atoms): 2 s on 4 vCPUs (AMD EPYC).", "phonopy, phonon density of states from given force constants (11 atoms): 1 s on 4 vCPUs (AMD EPYC).", "Together these used 98 vCPU-hours."]}}